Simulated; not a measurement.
{"material": "amorphous Sn₀.₆Zn₀.₄O₁.₆ on Si", "family": "amorphous insulators on silicon, germanium and other cubic channels", "design": {"channel": "Si", "host": "Sn", "guest": "Zn", "share": 0.4, "nitrogen": 0}, "what": "one cell of amorphous Sn₀.₆Zn₀.₄O₁.₆", "formula": "Sn27Zn18O72", "method": "Quenched from the melt with the learned potential PET-MAD, which also gave the vibrations, and relaxed with its cell in r²SCAN (our DFT code). The gap with vibrations is from one snapshot, so its difference from the gap at rest is noisy. A gap is at Γ. It passes over one filled level for every 20 anions, and up to as many empty ones that are spread over fewer than ten atoms. The optical permittivity is from r²SCAN in VASP.", "check_against_measurements": {"summary": "This method failed its check, against internal photoemission from one group on 12 channels and photoemission from seven groups on silicon. Between channels, a change in the insulator's conduction edge over the channel's valence edge was 0.68 eV off (root mean square), where 0.5 was allowed and predicting no change gives 0.70. A change of insulator was 0.69 eV off for electrons, against 0.64, and 0.87 for holes, against 0.92. Without silica, both were about twice as far off as predicting no change. Against internal photoemission, the conduction edges of insulators other than silica lay 0.5 eV too low on silicon, on average, and 0.5 eV too high on germanium. Barriers for holes were 0.7 eV too high on average, and Al₂O₃'s and HfO₂'s on silicon 0.9 to 2.3 eV too high. Nine of the alloy channels weren't compared, SiGe among them. The channel's gap, which the barrier for electrons subtracts, is unchecked, as are the density, the permittivity and the bonds.", "properties": {}}, "caveats": ["By our own rule, a cell is partly crystallised if its cations' strongest Bragg peak is over half a perfect crystal's. Glassy ones have 0.15 to 0.4 of it, and some lie between.", "The hybrid's gaps of these glasses can miss those of real films by about 2 eV either way. Silica's is 9.9 eV against a measured 8.9 (Afanas'ev and Stesmans, 2000)."], "quench_ps": 14.4, "partly_crystallised": false, "density_g_cm3": 5.911, "optical_permittivity_zz": 4.169, "gap_ev": {"r2scan": 1.258, "hse06": 2.368, "dielectric_dependent_pbe0": 3.0, "dielectric_dependent_pbe0_with_vibrations": 2.845}, "cations": {"Sn": {"anions_around": 5.407, "median_bond_angstrom": 2.041}, "Zn": {"anions_around": 4.222, "median_bond_angstrom": 1.998}}, "largest_force_left_ev_angstrom": 0.015, "structure_from_learned_potential": {"lattice_angstrom": [[11.563, 0.0, 0.0], [0.0, 11.563, 0.0], [0.0, 0.0, 11.563]], "sites_fractional": [["O", 0.4675, 0.3274, 0.5392], ["O", 0.0433, 0.5183, 0.6654], ["O", 0.863, 0.7707, 0.7335], ["O", 0.9196, 0.2627, 0.738], ["Sn", 0.4066, 0.4536, 0.6387], ["O", 0.467, 0.4875, 0.9759], ["O", 0.2606, 0.6578, 0.9877], ["Sn", 0.2839, 0.6872, 0.167], ["Zn", 0.5229, 0.676, 0.7738], ["Sn", 0.6981, 0.8297, 0.3194], ["O", 0.2619, 0.9275, 0.136], ["Sn", 0.5685, 0.6649, 0.0638], ["Sn", 0.4568, 0.4089, 0.1484], ["O", 0.5976, 0.7399, 0.913], ["Sn", 0.7402, 0.0292, 0.534], ["O", 0.8288, 0.5254, 0.7872], ["Sn", 0.7528, 0.272, 0.0612], ["Zn", 0.843, 0.2938, 0.4099], ["Sn", 0.6172, 0.1448, 0.2747], ["Sn", 0.5429, 0.369, 0.8525], ["O", 0.5994, 0.2842, 0.1551], ["O", 0.9216, 0.6478, 0.1824], ["O", 0.1436, 0.912, 0.5732], ["O", 0.865, 0.4046, 0.0862], ["Sn", 0.1307, 0.9271, 0.7382], ["Zn", 0.3081, 0.5127, 0.9153], ["O", 0.5589, 0.2062, 0.9184], ["O", 0.4142, 0.5626, 0.5063], ["O", 0.2828, 0.5213, 0.7423], ["O", 0.9, 0.0861, 0.4919], ["O", 0.0344, 0.4911, 0.3592], ["Sn", 0.8947, 0.0592, 0.2929], ["O", 0.4339, 0.7581, 0.12], ["Zn", 0.4858, 0.7106, 0.4815], ["Zn", 0.1491, 0.3996, 0.7477], ["O", 0.6607, 0.7977, 0.1474], ["Zn", 0.0068, 0.7847, 0.2645], ["Sn", 0.203, 0.0335, 0.2628], ["O", 0.6573, 0.2754, 0.7252], ["O", 0.1624, 0.2523, 0.6718], ["O", 0.7399, 0.6134, 0.0428], ["O", 0.9944, 0.3084, 0.4991], ["O", 0.5402, 0.0495, 0.1526], ["O", 0.2938, 0.6931, 0.3388], ["O", 0.8762, 0.6176, 0.5332], ["Sn", 0.0108, 0.1829, 0.6154], ["Zn", 0.8104, 0.3819, 0.7054], ["O", 0.1988, 0.6575, 0.5604], ["O", 0.1686, 0.4155, 0.9206], ["O", 0.7313, 0.6592, 0.3246], ["O", 0.7784, 0.8603, 0.4866], ["O", 0.385, 0.7684, 0.7881], ["Zn", 0.3074, 0.1722, 0.706], ["Sn", 0.2224, 0.0313, 0.9837], ["Zn", 0.4388, 0.924, 0.1261], ["O", 0.361, 0.2907, 0.057], ["Zn", 0.7466, 0.5275, 0.1934], ["O", 0.7699, 0.0182, 0.714], ["O", 0.6961, 0.2009, 0.429], ["O", 0.0606, 0.7444, 0.4119], ["O", 0.8061, 0.1597, 0.9347], ["Sn", 0.963, 0.6313, 0.7687], ["Sn", 0.0977, 0.3222, 0.3547], ["O", 0.013, 0.051, 0.7332], ["Sn", 0.3592, 0.2462, 0.4284], ["O", 0.5758, 0.0356, 0.5754], ["O", 0.1083, 0.9125, 0.9258], ["O", 0.2936, 0.9407, 0.3742], ["O", 0.5946, 0.9783, 0.8601], ["O", 0.466, 0.1175, 0.3621], ["O", 0.3965, 0.3173, 0.7632], ["O", 0.3455, 0.1156, 0.5522], ["O", 0.9604, 0.2209, 0.2943], ["O", 0.6904, 0.3875, 0.9427], ["Sn", 0.0513, 0.5903, 0.498], ["Sn", 0.7445, 0.532, 0.4438], ["Sn", 0.2234, 0.8018, 0.4634], ["Zn", 0.9629, 0.1561, 0.8652], ["O", 0.5403, 0.8468, 0.3888], ["O", 0.24, 0.3842, 0.4438], ["Sn", 0.1828, 0.297, 0.0442], ["Zn", 0.9853, 0.4925, 0.1838], ["O", 0.5706, 0.5377, 0.1817], ["Sn", 0.6769, 0.1267, 0.8164], ["O", 0.3932, 0.011, 0.9752], ["Sn", 0.7598, 0.7355, 0.5993], ["O", 0.2075, 0.1805, 0.3561], ["O", 0.1207, 0.7458, 0.1411], ["O", 0.6327, 0.7923, 0.699], ["Sn", 0.1148, 0.7422, 0.9666], ["Zn", 0.4662, 0.152, 0.0425], ["O", 0.7824, 0.4252, 0.3173], ["Sn", 0.7156, 0.8562, 0.8369], ["O", 0.7765, 0.1469, 0.1844], ["O", 0.1123, 0.7461, 0.7801], ["Zn", 0.2678, 0.6883, 0.708], ["O", 0.5381, 0.5098, 0.7416], ["O", 0.3221, 0.5198, 0.1881], ["O", 0.2698, 0.0198, 0.7934], ["O", 0.9753, 0.6446, 0.9415], ["Zn", 0.6229, 0.2834, 0.5562], ["O", 0.8575, 0.8714, 0.2317], ["O", 0.1178, 0.1714, 0.9328], ["O", 0.2038, 0.1391, 0.1251], ["Sn", 0.4401, 0.981, 0.4798], ["O", 0.7228, 0.0076, 0.3438], ["Zn", 0.8187, 0.4986, 0.9488], ["Sn", 0.826, 0.7596, 0.0904], ["O", 0.6371, 0.6312, 0.5371], ["O", 0.11, 0.3751, 0.1802], ["O", 0.3801, 0.8295, 0.5493], ["Zn", 0.4288, 0.9205, 0.8344], ["O", 0.8358, 0.8656, 0.9579], ["O", 0.7551, 0.3949, 0.5479], ["O", 0.044, 0.9734, 0.2796], ["O", 0.4295, 0.3558, 0.3096], ["Zn", 0.3351, 0.5092, 0.3656]]}, "structure_after_r2scan": {"lattice_angstrom": [[11.806, 0.16, -0.093], [0.16, 11.243, -0.086], [-0.093, -0.086, 11.716]], "sites_fractional": [["O", 0.4639, 0.3193, 0.5435], ["O", 0.0443, 0.5224, 0.6695], ["O", 0.8526, 0.7807, 0.7381], ["O", 0.9413, 0.2964, 0.7616], ["Sn", 0.4027, 0.4495, 0.6443], ["O", 0.4767, 0.4991, 0.9799], ["O", 0.2651, 0.6785, 0.9828], ["Sn", 0.2841, 0.6998, 0.1637], ["Zn", 0.5112, 0.6742, 0.777], ["Sn", 0.683, 0.8213, 0.326], ["O", 0.2713, 0.9159, 0.129], ["Sn", 0.5673, 0.6538, 0.0672], ["Sn", 0.4566, 0.4107, 0.1536], ["O", 0.5832, 0.739, 0.9214], ["Sn", 0.7232, 0.0404, 0.5088], ["O", 0.8224, 0.5364, 0.7918], ["Sn", 0.7461, 0.2626, 0.0563], ["Zn", 0.8443, 0.27, 0.4125], ["Sn", 0.6049, 0.1439, 0.2697], ["Sn", 0.5495, 0.3727, 0.8543], ["O", 0.5992, 0.2872, 0.1554], ["O", 0.9307, 0.6446, 0.1822], ["O", 0.1431, 0.9143, 0.578], ["O", 0.8622, 0.3932, 0.0865], ["Sn", 0.1303, 0.9312, 0.7406], ["Zn", 0.3167, 0.5231, 0.9261], ["O", 0.5779, 0.2039, 0.9182], ["O", 0.4084, 0.5553, 0.5108], ["O", 0.2886, 0.526, 0.752], ["O", 0.8744, 0.0803, 0.4424], ["O", 0.02, 0.4838, 0.3727], ["Sn", 0.8989, 0.0543, 0.2755], ["O", 0.439, 0.7523, 0.1284], ["Zn", 0.4838, 0.6986, 0.4874], ["Zn", 0.1539, 0.4185, 0.7682], ["O", 0.6549, 0.7959, 0.1539], ["Zn", 0.0118, 0.7811, 0.2638], ["Sn", 0.2068, 0.0277, 0.2526], ["O", 0.6587, 0.2922, 0.7269], ["O", 0.1802, 0.2713, 0.6853], ["O", 0.7381, 0.6071, 0.0507], ["O", 0.9986, 0.284, 0.5006], ["O", 0.5348, 0.0535, 0.1422], ["O", 0.2824, 0.6867, 0.3355], ["O", 0.8793, 0.6243, 0.5409], ["Sn", 0.0308, 0.209, 0.6445], ["Zn", 0.8074, 0.3864, 0.7097], ["O", 0.1985, 0.6534, 0.5612], ["O", 0.1795, 0.4285, 0.9345], ["O", 0.7445, 0.6533, 0.3194], ["O", 0.7631, 0.859, 0.4865], ["O", 0.3805, 0.7759, 0.783], ["Zn", 0.3192, 0.1732, 0.7048], ["Sn", 0.2311, 0.0317, 0.9786], ["Zn", 0.4463, 0.9204, 0.1199], ["O", 0.3692, 0.2984, 0.0483], ["Zn", 0.7398, 0.5052, 0.1933], ["O", 0.7808, 0.0789, 0.668], ["O", 0.6757, 0.2073, 0.4235], ["O", 0.0594, 0.7477, 0.4146], ["O", 0.8117, 0.1574, 0.9263], ["Sn", 0.9567, 0.6364, 0.768], ["Sn", 0.0939, 0.3146, 0.356], ["O", 0.0159, 0.0645, 0.7398], ["Sn", 0.356, 0.244, 0.4266], ["O", 0.5697, 0.0186, 0.5711], ["O", 0.1112, 0.9186, 0.9262], ["O", 0.2862, 0.9354, 0.3725], ["O", 0.6156, 0.9774, 0.8417], ["O", 0.456, 0.1105, 0.3557], ["O", 0.4069, 0.3137, 0.7691], ["O", 0.3408, 0.1141, 0.5497], ["O", 0.964, 0.2217, 0.2831], ["O", 0.6916, 0.393, 0.9474], ["Sn", 0.0507, 0.5933, 0.503], ["Sn", 0.7639, 0.5291, 0.4422], ["Sn", 0.2211, 0.8006, 0.4653], ["Zn", 0.9684, 0.1712, 0.8797], ["O", 0.5267, 0.8272, 0.3886], ["O", 0.2343, 0.3834, 0.4416], ["Sn", 0.1934, 0.3048, 0.0531], ["Zn", 0.9766, 0.4804, 0.1883], ["O", 0.5722, 0.5337, 0.1919], ["Sn", 0.6896, 0.13, 0.8006], ["O", 0.3997, 0.0066, 0.9672], ["Sn", 0.7511, 0.7388, 0.6023], ["O", 0.2088, 0.1758, 0.3497], ["O", 0.1186, 0.7448, 0.1382], ["O", 0.6299, 0.7752, 0.711], ["Sn", 0.1097, 0.743, 0.9669], ["Zn", 0.4697, 0.1541, 0.0266], ["O", 0.7906, 0.4122, 0.3196], ["Sn", 0.711, 0.8294, 0.8542], ["O", 0.7705, 0.1374, 0.1806], ["O", 0.104, 0.7503, 0.7786], ["Zn", 0.2626, 0.6927, 0.7089], ["O", 0.5351, 0.5098, 0.7401], ["O", 0.3203, 0.5231, 0.1736], ["O", 0.2654, 0.0273, 0.7948], ["O", 0.9838, 0.6338, 0.9361], ["Zn", 0.6238, 0.3031, 0.5552], ["O", 0.8544, 0.8736, 0.243], ["O", 0.119, 0.1787, 0.9472], ["O", 0.2343, 0.1392, 0.1226], ["Sn", 0.4359, 0.9737, 0.4754], ["O", 0.6816, 0.9983, 0.3366], ["Zn", 0.8246, 0.4958, 0.951], ["Sn", 0.8181, 0.754, 0.1112], ["O", 0.6451, 0.6241, 0.5282], ["O", 0.1129, 0.376, 0.1868], ["O", 0.3745, 0.8253, 0.5489], ["Zn", 0.438, 0.9233, 0.8276], ["O", 0.8308, 0.8464, 0.9705], ["O", 0.7685, 0.3888, 0.5477], ["O", 0.0497, 0.972, 0.2494], ["O", 0.421, 0.3569, 0.31], ["Zn", 0.3243, 0.5119, 0.3653]]}, "run_times": ["r²SCAN and HSE06 on the channel's crystal in our DFT code (8 atoms): 26 s on 16 vCPUs (Intel Xeon).", "melt, quench and vibrations of the glass with PET-MAD, 6 runs (117 atoms): 1,052 to 2,542 s each on 4 vCPUs (AMD EPYC, Intel Xeon).", "r²SCAN relaxation of the glass in our DFT code, 6 runs (117 atoms): 129 to 874 s each on 16 vCPUs (AMD EPYC, Intel Xeon).", "levels of the glass in our DFT code, once with HSE06 and twice with dielectric-dependent PBE0, 6 runs (117 atoms): 450 to 841 s each on 16 vCPUs (AMD EPYC, Intel Xeon).", "melt and quench of the insulator on the channel with PET-MAD, 10 runs (234 atoms): 573 to 1,590 s each on 16 vCPUs (AMD EPYC, Intel Xeon).", "r²SCAN relaxation of the stack in our DFT code, 10 runs (234 atoms): 119 to 229 s each on 16 vCPUs (AMD EPYC, Intel Xeon)."]}